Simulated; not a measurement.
{"formula": "PdSn2", "space_group": "I4_1/acd", "property": "surface energy and work function", "of": {"face": "(1 0 1)", "termination": "half a plane of Sn, with Sn at 0.21 Å beneath it as cut"}, "method": {"name": "r²SCAN on a slab", "program": "dft"}, "notes": ["The cut leaves half of one plane on each side, and a face that ends in a whole plane can have very different values.", "The cut breaks 19.3 Pd–Sn (2.83 to 2.85 Å) and 10.8 Sn–Sn (2.94 to 3.27 Å) bonds per nm², for the two new faces together.", "The slab is bare and stoichiometric. A learned potential (PET-OMat) chose its cut and starting positions, from which r²SCAN relaxed it.", "The values leave out spin–orbit coupling.", "The remaining notes are on the crystal's structure and ground state.", "A real form can lie above another if it is made at high pressure or temperature. DFT can also misrank two forms, as r²SCAN puts rutile above anatase, and hcp Co above bcc."], "caution": "Some of these results are doubtful; see the notes after them.", "structure": {"origin_choice": 2, "cell": {"a": 6.531, "c": 24.566}, "sites": [["Pd", "16d", 0, 0.25, 0.3166], ["Sn", "16e", 0.2508, 0, 0.25], ["Sn", "16f", 0.159, 0.409, 0.125]], "relaxed_in": "r²SCAN", "starting_structure": "a measured one from the Crystallography Open Database", "slab": {"atoms": 96, "thickness_A": 12.6, "surface_cell": {"a": 13.12, "b": 13.06, "gamma": 75.6}}}, "values": {"surface_energy_J_per_m2": null, "work_function_eV": null}, "ground_state": {"method": "r²SCAN", "program": "dft", "energy_above_hull_meV_per_atom": 7, "magnetic_order": "none"}, "notes_on_the_results": {"notes": ["More than 3.5 Å below the face, neighbouring atoms move 0.5 Å against each other as the slab relaxes, so it may no longer be a piece of this crystal. So its figures are unreliable, and none is given as a value.", "The remaining notes are on the crystal's structure and ground state.", "The crystal lies 7 meV per atom above another structure of this formula, one built by analogy with a form of PtSn₂, in space group Fm-3m."], "on_the_method": {"known_error": "None applies, since it gives no value."}}, "run_times": {"this_property": ["The learned potential PET-OMat, first guess at the structure, which DFT may not use (24 atoms): 9 s on 4 vCPUs (AMD EPYC).", "The learned potential PET-OMat, screening and relaxations of candidate slabs, 4 runs: from 52 s (at most 112 atoms, 1 face) to 5.7 min (at most 112 atoms, 12 faces) on 16 vCPUs (AMD EPYC), summing to 12 min.", "r²SCAN relaxation in a fixed cell, 6 runs (cell with vacuum): from 39 s (24 atoms, 36 k-points, 4 steps) to 5.4 min (96 atoms, 9 k-points, 9 steps) on 16 vCPUs (AMD EPYC), summing to 16 min.", "r²SCAN single point, 10 runs: from 35 s (24 atoms, 81 k-points, cell with vacuum) to 5.2 min (96 atoms, 25 k-points, cell with vacuum) on 16 vCPUs (AMD EPYC), summing to 25 min.", "Together these used 14 vCPU-hours.", "These runs were for 6 cuts of its faces together."]}}